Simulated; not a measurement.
{"formula": "CuZr2Se4", "space_group": "Fd-3m", "property": "optical response and colour of a metal", "method": {"name": "r²SCAN", "program": "dft", "known_error": "In our tests on 21 metals, its reflectance near 633 nm missed the measured one by 4 percentage points in the median, but by 19 to 28 in copper, TiN and AuAl₂, and in an earlier test by 38 in VN."}, "notes": ["The spectrum is that of independent particles, without local fields or spin–orbit coupling. The free electrons' damping isn't calculated, but taken as 0.1 eV. The transitions between bands are smeared by 0.1 eV, and their lifetimes, which would smooth peaks and dips, are left out.", "A reflectance is a flat surface's at normal incidence, and the colour is that of its mirror reflection in daylight. They and ε are means over polarisations. The film is free-standing and has that mean ε, and the sunlight is AM1.5G. The sphere is far smaller than the wavelength, and a value for a range is a mean over photon energy.", "The lowest plasmon is taken as the first energy at which ε₁ rises through zero with an ε₂ under 2, or under 5 if that zero is sharp. The strongest peak of energy loss can lie far higher. Over 8 eV ε₁ often grazes zero, so the plasmon can be many eV wide, and another zero could have counted. Its energy hasn't been tested against measurement."], "values": {"unscreened_plasma_energy_of_free_electrons_eV": 2.95, "lowest_plasmon_eV": 18.24, "interband_onset_eV": null, "reflectance_percent": {"450 nm": 25, "550 nm": 36, "633 nm": 38, "650 nm": 37}, "permittivity_at_633_nm": {"ε1": 8.5, "ε2": 11}, "interband_ε2": {"0.5 eV": 5.1, "0.75 eV": 3.1, "1 eV": 3.2, "1.25 eV": 1.5, "1.5 eV": 6.8, "2 eV": 12, "3 eV": 5.7, "5 eV": 9.0}, "colour_CIELAB": {"L*": 68, "a*": -1, "b*": 14, "C*": 14}, "sunlight_absorbed_by_an_opaque_piece_percent": 65, "daylight_through_a_10_nm_film_percent": 41, "absorption_of_a_small_sphere_in_water_um2_per_um3": {"400 to 700 nm": 17, "700 to 1350 nm": 5.1}, "mean_interband_ε2_from_800_to_2500_nm": 3.4}, "structure": {"origin_choice": 2, "cell": {"a": 10.904}, "sites": [["Cu", "8a", 0.125, 0.125, 0.125], ["Zr", "16d", 0.5, 0.5, 0.5], ["Se", "32e", 0.2513, 0.2513, 0.2513]], "relaxed_in": "r²SCAN", "starting_structure": "a guess, made by putting other elements into another crystal's structure, and relaxing or resizing it with learned potentials"}, "ground_state": {"method": "r²SCAN", "program": "dft", "energy_above_hull_meV_per_atom": 54, "magnetic_order": "none"}, "notes_on_the_results": {"notes": ["The mean ε₁ first rises through zero at 0.89 eV, but with an ε₂ of 4.1 that is too damped to count as a plasmon. With such a loss a zero counts only if its width is under a fifth of its energy, and this one's width is 0.29 eV, which depends on the assumed damping. The lowest zero that is sharp, or has little loss, is the plasmon at 18.24 eV.", "Up to 8 eV, the mean ε₂ of the transitions between bands has local peaks of 13 at 2.0 eV and 9.2 at 5.5 eV. It is already over 1 at 0.3 eV, the lowest energy that is looked at, so no onset is given. A clear window, in which it stays under 1 just above the plasmon, is looked for only where the plasmon lies under 5 eV.", "Between 0.5 and 5 eV, a small sphere of it in water absorbs with its most prominent peak at 0.81 eV, where its cross-section for each volume is 19 μm² per μm³ and ε is −3.0 + 4.4i. By 5 eV that cross-section has risen further, to 31. The sphere's plasmon needs ε₁ near −3.5 and a small ε₂."]}, "run_times": {"this_property": ["r²SCAN single point with independent-particle optics (14 atoms, 6×6×6 k-mesh, 220 bands, k·p interpolation between the k-points): 1.7 min on 4 vCPUs (AMD EPYC)."]}}